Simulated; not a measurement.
{"formula": "Na3RhPu3S8", "space_group": "R-3m", "property": "band gap", "method": {"name": "HSE06, without phonons or spin–orbit coupling", "program": "dft"}, "notes": ["HSE06 exaggerates a metal's splitting of the spins, and can make a half-metal of one that really has no such gap, or no moments.", "The calculation keeps the crystal's symmetry, so it could miss a gap that needs orbitals or charges to order, or atoms to pair.", "The remaining notes are on the crystal's structure and ground state.", "A partly filled 5f shell has several states in r²SCAN, and a calculation can end in one that is up to 0.1 eV per atom above the lowest, with another gap and another ranking of the magnetic orders.", "r²SCAN can give a metal moments that are too large, or that the real one lacks, and can choose the wrong order."], "caution": "Some of these results are doubtful; see the notes after them.", "structure": {"cell": {"a": 7.839, "c": 20}, "sites": [["Na", "9d", 0.5, 0, 0.5], ["Rh", "3a", 0, 0, 0], ["Pu", "9e", 0.5, 0, 0], ["S", "6c", 0, 0, 0.2551], ["S", "18h", 0.1498, 0.8502, 0.0694]], "relaxed_in": "r²SCAN", "starting_structure": "a calculated one from the Alexandria database"}, "values": {"band_gap_eV": 0.0, "gap_of_one_spin_eV": 2.63}, "ground_state": {"method": "r²SCAN", "program": "dft", "energy_above_hull_meV_per_atom": 48, "band_gap_eV": 0.0, "band_gap_with_spin_orbit_eV": 0.0, "magnetic_order": "ferromagnetic", "kind_of_order_is_decided_in_this_method": false}, "notes_on_the_results": {"notes": ["It is a half-metal in HSE06: the minority spin has a gap of 2.63 eV, with the Fermi level about 0.9 eV above the gap's lower edge.", "In r²SCAN it is a half-metal too.", "The remaining notes are on the crystal's structure and ground state.", "The ground state's moments on plutonium are the spins alone, without the orbital moments that spin–orbit coupling brings. The real moments on plutonium, and their order, may be quite different, or they may vanish.", "The magnetic order is undecided, since the lowest states are too close to rank with confidence.", "The ground state's Fermi level lies about 0.3 eV above a gap of about 0.3 eV, with 2 electrons between them for every 15 atoms, and less than 0.1 eV below a gap of about 0.4 eV, with 1 hole between them for every 15 atoms. r²SCAN puts the filled 5f levels of plutonium too high and the empty ones too low, which can close a gap, and then makes its magnetic order unreliable."], "on_the_method": {"known_error": "In our tests HSE06 and r²SCAN disagreed on which magnets are half-metals, as on Co₂MnSi and Co₂FeSi, and we have no test of one spin's gap against measurement."}}, "run_times": {"this_property": ["HSE06 single point with band energies (15 atoms, 50 k-points, bands at 4 k-points, spin-polarised): 11 min on 16 vCPUs (Intel Xeon).", "HSE06 single point with band energies (15 atoms, 50 k-points, bands at 4 k-points, spin-polarised): 5.9 min on 32 vCPUs (Intel Xeon).", "PBEsol+U single point, 3 runs (15 atoms, 2×2×2 k-mesh, spin-polarised): 15 to 29 s each on 4 vCPUs (Intel Xeon), summing to 60 s.", "PBEsol+U search for the lowest filling of the orbitals (15 atoms, 2×2×2 k-mesh, spin-polarised, light settings): 68 s on 4 vCPUs (Intel Xeon).", "Together these used 6.2 vCPU-hours."]}}